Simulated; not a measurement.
{"formula": "CdGeAs2", "space_group": "I-42d", "property": "the elastic constants, and the bulk, shear and Young's moduli, in HSE06+D3", "method": {"name": "small strains in HSE06, starting from the crystal as relaxed in HSE06+D3", "program": "dft", "run_in": "HSE06+D3", "as_run": ["The DFT code strained the relaxed crystal in HSE06+D3. Its stresses are corrected for a coarse k-mesh by runs of r²SCAN+rVV10."], "in_general": "The crystal is relaxed in HSE06, with D3 dispersion if its ground state is in HSE06+D3 or has layers, chains or molecules, and strained slightly along each independent direction, in its magnetic order. Each cell's atoms are relaxed on a coarse k-mesh, and r²SCAN's change of stress on a fine one corrects for that, except in magnetic, correlated or nearly gapless insulators. The moduli are Hill's means at 0 K. The DFT code relaxes the crystal and each strained cell's atoms, and gives the stresses. Our own scripts combine them and fit the constants."}, "notes": ["The DFT code strained the relaxed crystal in HSE06+D3. Its stresses are corrected for a coarse k-mesh by runs of r²SCAN+rVV10."], "structure": {"cell": {"a": 5.902, "c": 11.139}, "sites": [["Cd", "4a", 0, 0, 0], ["Ge", "4b", 0, 0, 0.5], ["As", "8d", 0.2786, 0.25, 0.125]], "relaxed_in": "HSE06+D3", "starting_structure": "a calculated one from the Materials Project"}, "values": {"bulk_modulus_in_HSE06+D3_in_GPa": 70, "shear_modulus_in_HSE06+D3_in_GPa": 33, "Young's_modulus_in_HSE06+D3_in_GPa": 86}, "notes_on_the_results": {"notes": ["Elastic constants in GPa (atoms relaxed under strains of about 1%, x along a and y in the plane of a and b): C₁₁ = 102, C₁₂ = 54.0, C₁₃ = 56.1, C₃₃ = 90.1, C₄₄ = 45.3, C₆₆ = 43.6.", "A polycrystal, by Hill's mean: bulk modulus 69.6 GPa, shear modulus 33.1 GPa, Young's modulus 85.7 GPa, Poisson's ratio 0.29.", "Held at the hybrid's lattice and not its own, and with its atoms relaxed, r²SCAN+rVV10 gives a bulk modulus of 72.7 GPa and a shear modulus of 31.1 GPa."]}, "run_times": {"this_calculation": ["r²SCAN+rVV10 relaxation in a fixed cell for the elastic constants, 5 runs (8 atoms, 12×12×12 k-mesh): from 46 s (3 steps) to 5.5 min (5 steps) on 16 vCPUs (AMD EPYC), summing to 13 min.", "HSE06+D3 relaxation in a fixed cell for the elastic constants, 4 runs (8 atoms, 75 k-points): from 2.1 min (3 steps) to 8.7 min (4 steps) on 16 vCPUs, summing to 23 min.", "r²SCAN+rVV10 single point for the elastic constants, 4 runs (8 atoms, 75 k-points): 18 to 20 s each on 4 vCPUs (AMD EPYC), summing to 75 s.", "r²SCAN+rVV10 single point for the elastic constants, 4 runs (8 atoms, 12×12×12 k-mesh): 27 to 75 s each on 16 vCPUs, summing to 3.0 min.", "Together these used 11 vCPU-hours."]}}